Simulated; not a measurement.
{"formula": "La2PdSi", "space_group": "P2_1/m", "property": "optical response and colour of a metal", "method": {"name": "r²SCAN", "program": "dft", "known_error": "In our tests on 21 metals, its reflectance near 633 nm missed the measured one by 4 percentage points in the median, but by 19 to 28 in copper, TiN and AuAl₂, and in an earlier test by 38 in VN."}, "notes": ["The spectrum is that of independent particles, without local fields or spin–orbit coupling. The free electrons' damping isn't calculated, but taken as 0.1 eV. The transitions between bands are smeared by 0.1 eV, and their lifetimes, which would smooth peaks and dips, are left out.", "A reflectance is a flat surface's at normal incidence, and the colour is that of its mirror reflection in daylight. They and ε are means over polarisations. The film is free-standing and has that mean ε, and the sunlight is AM1.5G. The sphere is far smaller than the wavelength, and a value for a range is a mean over photon energy.", "r²SCAN misplaces the f levels of La, so the transitions from or to them are unreliable.", "The lowest plasmon is taken as the first energy at which ε₁ rises through zero with an ε₂ under 2, or under 5 if that zero is sharp. The strongest peak of energy loss can lie far higher. Over 8 eV ε₁ often grazes zero, so the plasmon can be many eV wide, and another zero could have counted. Its energy hasn't been tested against measurement."], "structure": {"cell": {"a": 6.048, "b": 4.436, "c": 8.419, "beta": 110.52}, "sites": [["La", "2e", 0.1973, 0.25, 0.4175], ["La", "2e", 0.7094, 0.25, 0.9391], ["Pd", "2e", 0.168, 0.25, 0.7814], ["Si", "2e", 0.6338, 0.25, 0.2923]], "relaxed_in": "r²SCAN", "starting_structure": "a calculated one from the Alexandria database"}, "values": {"unscreened_plasma_energy_of_free_electrons_eV": 2.07, "least_unscreened_plasma_energy_over_polarisations_eV": 1.89, "polarisation_of_plasmon_and_onset": "in the direction in which the crystal conducts best", "lowest_plasmon_eV": 12.47, "interband_onset_eV": null, "reflectance_percent": {"450 nm": 45, "550 nm": 48, "633 nm": 50, "650 nm": 50}, "permittivity_at_633_nm": {"ε1": 1.5, "ε2": 18}, "interband_ε2": {"0.5 eV": 50, "0.75 eV": 40, "1 eV": 27, "1.25 eV": 21, "1.5 eV": 20, "2 eV": 17, "3 eV": 9.9, "5 eV": 6.8}, "colour_CIELAB": {"L*": 75, "a*": 0, "b*": 3, "C*": 4}, "sunlight_absorbed_by_an_opaque_piece_percent": 49, "daylight_through_a_10_nm_film_percent": 29, "width_of_hyperbolic_range_eV": 0.0, "absorption_of_a_small_sphere_in_water_um2_per_um3": {"400 to 700 nm": 18, "700 to 1350 nm": 6.3}, "mean_interband_ε2_from_800_to_2500_nm": 30}, "ground_state": {"method": "r²SCAN", "program": "dft", "energy_above_hull_meV_per_atom": 44, "magnetic_order": "none"}, "notes_on_the_results": {"notes": ["The free electrons' plasma energy is 2.07 eV (2.3 at 45° from c, 2.0 along b and 1.9 at 25° from a). The plasmon is given for light polarised in the direction in which the crystal conducts best. That polarisation's ε₁ first rises through zero at 1.09 eV, but with an ε₂ of 20 that is too damped to count as a plasmon. The lowest zero that is sharp, or has little loss, is the plasmon at 12.47 eV.", "For light polarised in the direction in which the crystal conducts best, the ε₂ of the transitions between bands is already over 1 at 0.3 eV, the lowest energy that is looked at, so no onset is given. A clear window, in which it stays under 1 just above the plasmon, is looked for only where the plasmon lies under 5 eV.", "At 633 nm, by axis, ε is −1.8 + 19i at 14° from a, 2.6 + 17i along b and 3.7 + 16i at 34° from c. Depending on the polarisation, the reflectance runs from 47 to 55%, a contrast of 8 points.", "The absorption of a small sphere of it in water has no strong, clear peak between 0.5 and 5 eV, but rises to 67 μm² per μm³ by 5 eV. The sphere's plasmon needs ε₁ near −3.5 and a small ε₂.", "From 1.84 eV to 3.31 eV, ε₁ is negative for one polarisation and positive for another, and that is the widest of several such stretches. But to count as hyperbolic it has to be larger in size than ε₂ in both, and no such range is 0.05 eV wide. Within that stretch it comes nearest at 2.89 eV, where ε is −2.0 + 11i at 21° from a and 1.9 + 10i at 41° from c.", "The remaining notes are on the crystal's structure and ground state.", "Another structure of this formula, one from Alexandria in space group Amm2, lies 20 meV per atom below the crystal."]}, "run_times": {"this_property": ["r²SCAN single point with independent-particle optics (8 atoms, 270 k-points, 135-point k-mesh for the optics, 162 bands, k·p interpolation between the k-points): 3.3 min on 4 vCPUs (AMD EPYC)."]}}